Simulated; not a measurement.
{"formula": "CaZn2", "space_group": "Imma", "property": "the elastic constants, and the bulk, shear and Young's moduli", "method": {"name": "small strains, starting from the crystal as relaxed in rVV10", "program": "VASP 6.6.1", "run_in": "rVV10", "as_run": ["VASP strained the relaxed crystal, in rVV10."], "in_general": "The cell is strained slightly along each independent direction, its atoms are relaxed, and the elastic constants are read from the stresses, in the ground state's own method and magnetic order. The moduli are Hill's means for a dense polycrystal at 0 K. They say how a perfect crystal gives at first, and nothing of when it yields or breaks. Our DFT code, VASP or ABINIT gives the forces and stresses, and our own scripts fit the constants to them. Outside our DFT code they also relax the atoms, and they correct VASP's stress for its cutoff."}, "notes": ["VASP strained the relaxed crystal, in rVV10."], "structure": {"cell": {"a": 4.572, "b": 7.346, "c": 7.605}, "sites": [["Ca", "4e", 0, 0.25, 0.0478], ["Zn", "8h", 0, 0.0574, 0.6644]], "relaxed_in": "rVV10", "starting_structure": "a calculated one from the Materials Project"}, "values": {"bulk_modulus_in_GPa": 45, "shear_modulus_in_GPa": 22, "Young's_modulus_in_GPa": 56}, "notes_on_the_results": {"notes": ["Elastic constants in GPa (atoms relaxed under strains of about 2%, x along a and y in the plane of a and b): C₁₁ = 96.8, C₁₂ = 18.2, C₁₃ = 37.4, C₂₂ = 73.9, C₂₃ = 29.2, C₃₃ = 69.3, C₄₄ = 21.2, C₅₅ = 25.4, C₆₆ = 15.2.", "A polycrystal, by Hill's mean: bulk modulus 45.1 GPa, shear modulus 21.9 GPa, Young's modulus 56.5 GPa, Poisson's ratio 0.29."]}, "run_times": {"this_calculation": ["The learned potential PET-OMat, finite-difference Hessian to precondition DFT's relaxation, 6 runs (6 atoms): 8 to 10 s each on 4 vCPUs (Intel Xeon), summing to 56 s.", "VASP, rVV10 relaxation in a fixed cell for the elastic constants, 6 runs (6 atoms, 15×15×15 k-mesh, 3 steps): 33 to 39 min each on 16 vCPUs (Intel Xeon), summing to 3.5 h.", "Together these used 57 vCPU-hours."]}}